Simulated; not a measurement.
{"formula": "Y2WO6", "space_group": "P2/c", "property": "relaxed structure and formation energy", "method": {"name": "r²SCAN", "program": "dft", "known_error": "On oxides and halides in our tests, it missed measured formation enthalpies by 0.07 eV per atom and volumes by 1% on average. Its competing phases and elements may have used one too. Put on one zero, their energies agreed within 0.13 meV per atom in nine of ten, but about one magnetic run in fifty ended in another state."}, "notes": ["A learned potential took the relaxation's first steps, and DFT finished it. No distortion of lower symmetry was looked for, except any that an order of spins or orbitals brings, so the crystal may be unstable against one.", "The values with spin–orbit coupling rest on a further run, with no atom moved. All the others leave it out.", "The hull is built from a list of measured and predicted phases of these elements, in the same method. Most of those were relaxed by a learned potential and then loosely by DFT, which in a few left the potential's cell as it was.", "In our tests the cohesive energies of 22 transition metals missed by 0.4 eV per atom on average, and a compound carries its elements' errors in proportion.", "A label such as Y1 counts that element's sites, in the structure's order.", "The formation energy is relative to hcp Y (ferromagnetic in r²SCAN, unlike the real metal; the moments lower that metal by about 40 meV per Y atom), bcc W and O₂ molecules.", "In a wide-gap oxide of Ti, V, Nb, Ta, Mo or W, the gap in r²SCAN is typically 0 to 15% below the measured edge of absorption, by our tests."], "structure": {"cell": {"a": 7.621, "b": 5.339, "c": 11.363, "beta": 104.45}, "sites": [["Y", "2e", 0, 0.182, 0.25], ["Y", "2f", 0.5, 0.2374, 0.25], ["Y", "4g", 0.2985, 0.3113, 0.9222], ["W", "4g", 0.221, 0.2469, 0.613], ["O", "4g", 0.0094, 0.1418, 0.8883], ["O", "4g", 0.1346, 0.3482, 0.4525], ["O", "4g", 0.2103, 0.4872, 0.2281], ["O", "4g", 0.2849, 0.037, 0.7712], ["O", "4g", 0.3516, 0.0208, 0.0702], ["O", "4g", 0.437, 0.4627, 0.6036]], "relaxed_in": "r²SCAN", "before_relaxation": {"source": "a calculated one from the Materials Project", "space_group": "P2/c", "cell": {"a": 7.631, "b": 5.345, "c": 11.371, "beta": 104.51}, "sites": [["Y", "2e", 0, 0.1825, 0.25], ["Y", "2f", 0.5, 0.2389, 0.25], ["Y", "4g", 0.2967, 0.3133, 0.9221], ["W", "4g", 0.222, 0.2459, 0.6137], ["O", "4g", 0.0096, 0.1426, 0.887], ["O", "4g", 0.1341, 0.3464, 0.4521], ["O", "4g", 0.2109, 0.4846, 0.2283], ["O", "4g", 0.2867, 0.0386, 0.7717], ["O", "4g", 0.3499, 0.0257, 0.0701], ["O", "4g", 0.4373, 0.4597, 0.6037]]}}, "values": {"formation_energy_eV_per_atom": -3.321, "energy_above_hull_meV_per_atom": 0, "cohesive_energy_eV_per_atom": 7.02, "band_gap_eV": 3.76, "gap_is_direct": false, "least_direct_gap_eV": 3.8, "density_g_per_cm3": 6.79, "volume_Å3_per_atom": 12.44, "magnetic_order": "none", "formation_energy_with_spin_orbit_eV_per_atom": -3.315, "band_gap_with_spin_orbit_eV": 3.71, "least_direct_gap_with_spin_orbit_eV": 3.71, "dimensions_of_bonding": 3, "is_polar": false, "nearest_neighbours_Å": {"W–O": 1.84, "Y–O": 2.24}, "neighbours": {"Y1 and Y2": "8 O at 2.26 to 2.54 Å", "Y3": "7 O at 2.24 to 2.39 Å [1 more O at 3.19 Å]", "W": "6 O at 1.84 to 2.07 Å", "O1, O2 and O5": "1 W at 1.84 to 1.87 Å and 2 Y at 2.25 to 2.44 Å", "O3, O4 and O6": "1 W at 1.95 to 2.07 Å and 3 Y at 2.24 to 2.54 Å"}, "shortest_distances_of_other_pairs_Å": {"Y–W": 3.35, "Y–Y": 3.67}, "lowest_mixture_of_other_formulas": [{"formula": "Y10W2O21", "space_group": "Pbcn", "share_of_atoms": 0.564, "formation_energy_eV_per_atom": -3.58, "structure_is_from": "the Materials Project"}, {"formula": "Y2W3O12", "space_group": "C2/c", "share_of_atoms": 0.436, "formation_energy_eV_per_atom": -2.866, "structure_is_by_analogy": true}], "energy_above_that_mixture_meV_per_atom": -52}, "measured": ["Measured on Y2WO6 (P21/m): density 6630 kg/m³.", "Measured: formation enthalpy -3.373 eV/atom.", "Measured: formation enthalpy -2929 kJ/mol.", "Measured on Y2WO6 (P212121): volume 12.98 Å³/atom (diffraction)."], "notes_on_the_results": {"notes": ["Through its 8 O, Y1 shares edges with 6 Y and 2 W, and corners with 4 W. Through its 8 O, Y2 shares edges with 6 Y and 4 W, and corners with 2 Y. Through its 7 O, Y3 shares edges with 5 Y and 2 W, and corners with 1 Y and 3 W. Through its 6 O, W shares edges with 5 Y, and corners with 5 Y.", "Another structure of this formula, a measured one (COD 1541070) in space group P2_12_12_1, lies 16 meV per atom above the crystal.", "The relaxed crystal is itself among the listed phases, one from the Materials Project, and the Materials Project or the COD lists a sample in its space group.", "No moments survive from a start with parallel spins.", "The band gap is indirect, from the zone-boundary point k = (0.5, 0, 0) to a point near k = (0, 0.13, 0). The least direct gap lies at the zone-boundary point k = (0.5, 0, 0). Here k is in the reciprocal axes of the conventional cell."]}, "run_times": {"relaxation_and_ground_state": ["The learned potential PET-MAD, first guess at the structure, which DFT may not use (36 atoms): 12 s on 4 vCPUs (Intel Xeon).", "r²SCAN single point, 2 runs (36 atoms): 11 s (18 k-points, spin-polarised) and 16 s (96 k-points) on 16 vCPUs (AMD EPYC).", "r²SCAN single point (36 atoms, 18 k-points): 19 s on 4 vCPUs (AMD EPYC).", "r²SCAN relaxation (36 atoms, 18 k-points, 5 steps): 11 s on 16 vCPUs (AMD EPYC).", "r²SCAN single point with band energies, 3 runs (36 atoms, 18 k-points): from 8 s (bands at 10 k-points) to 22 s (bands at 75 k-points) on 16 vCPUs (AMD EPYC), summing to 46 s.", "r²SCAN+SOC single point with band energies (36 atoms, 18 k-points, bands at 13 k-points): 27 s on 16 vCPUs (AMD EPYC).", "Together these used 32 vCPU-minutes."]}}